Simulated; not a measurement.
{"formula": "Bi2OSe2", "space_group": "P4/nmm", "property": "spin–orbit splittings at the band edges", "method": {"name": "r²SCAN with spin–orbit coupling", "program": "dft", "known_error": "In our tests on 11 semiconductors with no atom heavier than tellurium, r²SCAN's split-off energies were typically 5% under the measured ones (in Carrier and Wei, arXiv:cond-mat/0403409), while its gaps are usually too narrow, and its spin splittings have had only one test against measurement (Sakano et al., arXiv:1205.3005)."}, "notes": ["The bands, and so the gap, were made self-consistent with spin–orbit coupling, with no atom moved.", "The crystal has an inversion, which with time reversal keeps every level twofold, so no band's spins are split.", "Coordinates of k are in the reciprocal axes of the conventional cell.", "The remaining notes are on the crystal's structure and ground state.", "The ground state's two gaps alone don't show whether spin–orbit coupling has inverted the bands.", "Without spin–orbit coupling, the gap in r²SCAN+rVV10 of a compound of Pb, Bi or Po can be far wider than the real one, as it is in PbTe and Bi₂Te₃.", "With spin–orbit coupling a gap in r²SCAN+rVV10 is usually too narrow, unless the bands are inverted, so it needn't be nearer the real one than the gap without."], "caution": "Some of these results are doubtful; see the notes after them.", "values": {"r²SCAN_gap_without_the_coupling_eV": 0.98, "r²SCAN_gap_with_the_coupling_eV": 0.38, "valence_top_at": "near k = (0.47, 0, 0.5)", "conduction_bottom_at": "near k = (0.47, 0, 0.5)", "valence_spin_splitting_meV": 0, "valence_spin_splitting_coefficient_α_eV_Å": 0, "conduction_spin_splitting_meV": 0, "conduction_spin_splitting_coefficient_α_eV_Å": 0}, "structure": {"origin_choice": 2, "cell": {"a": 4.04, "c": 14.621}, "sites": [["Bi", "2c", 0.25, 0.25, 0.0835], ["Bi", "2c", 0.25, 0.25, 0.6365], ["O", "2a", 0.75, 0.25, 0], ["Se", "2c", 0.25, 0.25, 0.3999], ["Se", "2c", 0.25, 0.25, 0.8168]], "relaxed_in": "r²SCAN+rVV10", "starting_structure": "a calculated one from the Materials Project"}, "ground_state": {"method": "r²SCAN+rVV10", "program": "dft", "energy_above_hull_meV_per_atom": 32, "magnetic_order": "none"}, "notes_on_the_results": {"notes": ["In so narrow a gap the coupling may have inverted the bands, which this calculation doesn't check.", "Without the coupling, neither edge is a threefold level that lies clear of the other bands, so no split-off energy is given."]}, "run_times": {"this_property": ["r²SCAN single point, 2 runs (10 atoms): 4 s (36 k-points) and 11 s (243 k-points) on 4 vCPUs (AMD EPYC).", "r²SCAN single point with band energies, 4 runs (10 atoms, 36 k-points): from 12 s (bands at 36 k-points) to 17 s (bands at 58 k-points) on 4 vCPUs (AMD EPYC), summing to 57 s.", "r²SCAN+SOC single point with band energies (10 atoms, 36 k-points, with a search for the band edges): 2.6 min on 16 vCPUs (AMD EPYC).", "Together these used 46 vCPU-minutes."]}}